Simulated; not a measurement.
{"formula": "Ba2AgSbO6", "space_group": "I4/m", "property": "Seebeck coefficient against doping and temperature", "of": {"carriers": "holes"}, "method": {"name": "Boltzmann equation at a constant relaxation time, on r²SCAN's bands with spin–orbit coupling", "program": "The DFT code and BoltzTraP2 26.3.1", "known_error": "In our tests on 18 doped crystals with gaps under 1 eV in r²SCAN, it missed 76 measured coefficients by 24 μV/K in the median, and nine in ten by under 100."}, "notes": ["BoltzTraP2 interpolated the bands from 270 k-points that symmetry leaves distinct, and misses further points near the edges by about 1 meV.", "Each mass is that of one parabolic band with as many holes and the same conductivity or Seebeck coefficient. Those are of the holes alone, and count the undoped crystal's own among them.", "The values without an axis are for grains of all orientations side by side.", "While one sign of carrier conducts, the coefficient depends on how the relaxation time changes with energy, and not on its length. The second set of values has scattering in proportion to the density of states, which in doped crystals missed measurements by more, nearly always falling short, and sometimes had the wrong sign.", "Doping only moves the Fermi level in the static crystal's bands, which is crude at 10²¹ per cm³. Phonon drag and polarons are left out, and whether the crystal can be so doped or so heated isn't calculated.", "The remaining notes are on the crystal's structure and ground state.", "In our tests on oxides and fluorides of Cu or Ag that is beyond divalent, the gap in r²SCAN was typically 45 to 65% narrower than HSE06's, which may itself be too wide."], "caution": "Some of these results are doubtful; see the notes after them.", "structure": {"cell": {"a": 5.629, "c": 9.213}, "sites": [["Ag", "2a", 0, 0, 0], ["Ba", "4d", 0, 0.5, 0.25], ["Sb", "2b", 0, 0, 0.5], ["O", "4e", 0, 0, 0.2896], ["O", "8h", 0.201, 0.2992, 0]], "relaxed_in": "r²SCAN", "starting_structure": "a calculated one from the Alexandria database"}, "values": {"net_doping_per_cm3": [1e+18, 1e+19, 1e+20, 1e+21], "seebeck_coefficient_microvolt_per_K": {"300 K": [759, 561, 366, 189], "600 K": [769, 653, 456, 261], "900 K": [-158, 210, 482, 297]}, "seebeck_coefficient_with_scattering_by_density_of_states_microvolt_per_K": {"300 K": [653, 455, 262, 101], "600 K": [667, 582, 386, 199], "900 K": [-457, -137, 423, 259]}, "seebeck_coefficient_by_axis_microvolt_per_K": {"a": {"300 K": [771, 573, 378, 200], "600 K": [757, 663, 466, 271], "900 K": [-246, 126, 487, 305]}, "c": {"300 K": [744, 546, 350, 172], "600 K": [791, 635, 438, 243], "900 K": [171, 434, 472, 279]}}, "conductivity_over_relaxation_time_1e18_per_ohm_m_s": {"300 K": [0.008, 0.08, 0.79, 7.2], "600 K": [0.006, 0.056, 0.56, 5.3], "900 K": [0.084, 0.087, 0.44, 4.2]}, "conductivity_over_relaxation_time_by_axis_1e18_per_ohm_m_s": {"a": {"300 K": [0.007, 0.069, 0.69, 6.5], "600 K": [0.0058, 0.053, 0.53, 5.1], "900 K": [0.099, 0.094, 0.44, 4.2]}, "c": {"300 K": [0.01, 0.1, 1.0, 8.7], "600 K": [0.0065, 0.062, 0.61, 5.7], "900 K": [0.053, 0.071, 0.45, 4.2]}}, "undoped_seebeck_coefficient_microvolt_per_K": {"600 K": -226, "900 K": -200}, "undoped_seebeck_coefficient_with_scattering_by_density_of_states_microvolt_per_K": {"600 K": -436, "900 K": -483}, "undoped_seebeck_coefficient_by_axis_microvolt_per_K": {"a": {"600 K": -345, "900 K": -284}, "c": {"600 K": 120, "900 K": 129}}, "undoped_conductivity_over_relaxation_time_1e18_per_ohm_m_s": {"600 K": 0.0024, "900 K": 0.086}, "undoped_conductivity_over_relaxation_time_by_axis_1e18_per_ohm_m_s": {"a": {"600 K": 0.0027, "900 K": 0.1}, "c": {"600 K": 0.0019, "900 K": 0.053}}, "undoped_carriers_of_each_sign_per_cm3": {"600 K": 1.6e+17, "900 K": 6.6e+18}, "fermi_level_below_the_valence_band_top_eV": {"300 K": [-0.16, -0.1, -0.04, 0.03], "600 K": [-0.39, -0.27, -0.15, -0.03], "900 K": [-0.49, -0.44, -0.28, -0.1]}, "conductivity_mass_in_electron_masses": {"300 K": [3.5, 3.5, 3.5, 3.9], "600 K": [5.0, 5.0, 5.1, 5.3], "900 K": [6.4, 6.4, 6.4, 6.6]}, "seebeck_mass_in_electron_masses": {"300 K": [7.8, 7.9, 8.0, 8.7], "600 K": [8.0, 8.0, 8.0, 8.0], "900 K": [7.2, 7.2, 7.2, 7.1]}, "highest_power_factor_over_relaxation_time_1e10_W_per_m_K2_s": {"300 K": 26, "600 K": 36, "900 K": 37}, "doping_at_that_power_factor_per_cm3": {"300 K": 1e+21, "600 K": 1e+21, "900 K": 1e+21}, "seebeck_coefficient_at_that_power_factor_microvolt_per_K": {"300 K": 189, "600 K": 261, "900 K": 297}, "gap_of_these_bands_eV": 0.97}, "ground_state": {"method": "r²SCAN", "program": "dft", "energy_above_hull_meV_per_atom": 28, "magnetic_order": "none"}, "notes_on_the_results": {"notes": ["The undoped crystal's own electrons and holes change the coefficient by 10 μV/K or more up to 10¹⁸ per cm³ at 600 K and up to 10²⁰ at 900 K, and the second set's often at heavier doping and lower temperature too. Those values, of which some even have their sign reversed, hang on the gap, and on giving electrons and holes the same relaxation time. r²SCAN usually makes a gap too narrow. HSE06 gives these bands a gap of 1.86 eV.", "The bands have a gap of 0.97 eV, against a gap of 1.00 eV without spin–orbit coupling.", "Within 0.3 eV of their top, the valence bands have maxima at the zone-boundary point k = (0.5, 0.5, 0) (2 valleys), at the zone-boundary point k = (0, 0, 1) (one valley, 0.03 eV lower), at Γ (one valley, 0.07 eV lower), at the zone-boundary point k = (0, 0, 1) (one valley, 0.09 eV lower) and further off at other points. Here k is in the reciprocal axes of the conventional cell. Valleys with a barrier of under 15 meV between them count as one.", "The undoped values hang on the gap, and the coefficient above all on the assumption that electrons and holes have the same relaxation time. At 300 K the gap is too wide for the sums to give them.", "The highest power factor is sought among the dopings of 10¹⁷ to 10²¹ per cm³ that give the coefficient the carriers' own sign, and leave the Fermi level within 0.5 eV of the gap. At 300, 600 and 900 K it is still rising at one of those limits."]}, "run_times": {"this_property": ["r²SCAN+SOC single point with band energies, 3 runs (10 atoms, 4×4×4 k-mesh): from 10 s (bands at 39 k-points) to 33 s (bands at 232 k-points) on 16 vCPUs (AMD EPYC), summing to 54 s.", "BoltzTraP2, band interpolation and Boltzmann transport (10 atoms, 13 bands, 270 irreducible k-points): 10 s on 4 vCPUs (Intel Xeon).", "BoltzTraP2, band interpolation and search for valleys (10 atoms, 13 bands, 270 irreducible k-points): 3 s on 4 vCPUs (Intel Xeon).", "Together these used 15 vCPU-minutes."]}}